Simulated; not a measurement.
{"formula": "Ag2Te3S", "space_group": "Cc", "property": "band gap", "method": {"name": "HSE06, without phonons or spin–orbit coupling, but for the values that name the coupling", "program": "dft", "known_error": "In our tests on 80 compounds of Cu or Ag, HSE06 missed the measured gap by 0.35 eV on average, and was usually too narrow."}, "notes": ["HSE06's band edges were sought on its k-mesh, at points where the ground state's bands lie at or near their edges, and where its own levels pointed to a narrower gap. So a place that symmetry doesn't fix is usually taken from those bands, and is only rough.", "The change that spin–orbit coupling makes to the gap is from HSE06 made self-consistent with it.", "Coordinates of k are in the reciprocal axes of the conventional cell."], "caution": "The crystal's structure or ground state is in some doubt; see the notes after the results.", "values": {"band_gap_eV": 0.4, "gap_type": "indirect", "valence_top_at": "zone-boundary point k = (0, 1, 0)", "conduction_bottom_at": "near k = (0.56, 0, −0.65)", "least_direct_gap_eV": 0.6, "least_direct_gap_at": "zone-boundary point k = (0, 1, 0)", "band_gap_with_spin_orbit_eV": 0.32, "least_direct_gap_with_spin_orbit_eV": 0.55}, "structure": {"cell": {"a": 7.32, "b": 12.256, "c": 8.227, "beta": 122.02}, "sites": [["Ag", "4a", 0, 0.0078, 0], ["Ag", "4a", -0.0483, 0.34, 0.4839], ["Te", "4a", 0.4309, 0.3541, 0.2042], ["Te", "4a", 0.4284, 0.3169, 0.723], ["Te", "4a", 0.4632, 0.1508, 0.4978], ["S", "4a", 0.4258, 0.0025, 0.1638]], "relaxed_in": "r²SCAN+rVV10", "starting_structure": "a calculated one from the Open Quantum Materials Database"}, "ground_state": {"method": "r²SCAN+rVV10", "program": "dft", "energy_above_hull_meV_per_atom": 50, "band_gap_eV": 0.06, "band_gap_with_spin_orbit_eV": 0.0, "magnetic_order": "none"}, "notes_on_the_results": {"notes": ["The remaining notes are on the crystal's structure and ground state.", "The crystal's relaxation moved far from the starting structure."]}, "run_times": {"this_property": ["HSE06 single point with band energies, 6 runs (12 atoms): from 44 s (18 k-points, bands at 5 k-points) to 84 s (63 k-points, bands at 5 k-points) on 16 vCPUs (AMD EPYC), summing to 6.9 min.", "HSE06 single point, 3 runs (12 atoms): from 68 s (18 k-points) to 6.1 min (63 k-points) on 16 vCPUs (AMD EPYC), summing to 9.0 min.", "HSE06+SOC single point with band energies, 2 runs (12 atoms, 36 k-points): 5.7 min (bands at 1 k-point) and 6.5 min (bands at 5 k-points) on 32 vCPUs (AMD EPYC).", "Together these used 11 vCPU-hours."]}}